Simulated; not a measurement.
{"formula": "GeTe", "space_group": "R3m", "property": "point defect", "of": {"defect": "interstitial Mg"}, "method": {"name": "r²SCAN+rVV10 supercell at one k-point, searched from several starting structures in PBEsol, corrected for its size, and set against HSE06's band edges, with the energies of the states that are stable or nearly so from a larger supercell of 100 atoms", "program": "VASP 6.6.1, with our DFT code for the band edges and the permittivity, and pydefect 0.10.1 for the correction", "known_error": "This sort of defect wasn't checked systematically, but donors' levels deeper than 0.1 eV were 0.4 eV from measured ones on average, and anion vacancies' 0.6 eV; formation energies were 0.5 eV off for Schottky and Frenkel pairs, nearly all in halides, and a like calculation of neutral oxygen vacancies was 0.8 eV off; those tests had no larger supercell. This method failed a later check on impurities in Ge, which was that check's only host with a gap under 1 eV. It missed 7 of 21 measured levels, and we allowed at most a fifth. With each missed one put at a band edge, it was off by 24% of the gap on average, and a guess of mid-gap by 23%. That leaves out 9 more, which it hadn't settled or hadn't been run for."}, "notes": ["Charges from +2 to 0 were calculated, in a supercell of 50 atoms whose images lie 10.8 Å apart. There, at one mean-value k-point, away from Γ, VASP relaxed seven defect structures with PBEsol, and then, with r²SCAN+rVV10, the best at each charge that the defect held. A relaxation stops, often at its first step in the second functional, once it is predicted to gain under 4 meV more in the first or 8 meV in the second, and that gain is counted. One that runs out of steps may have up to 50 meV left. The size correction (after Kumagai and Oba) uses a static permittivity of 39 to 104 by axis.", "Only its likeliest places were calculated, so a lower one may have been missed. Only the nearest neighbours are listed, so longer bonds may be left out.", "The remaining notes are on the crystal's structure and ground state.", "A real form can lie above another if it is made at high pressure or temperature. DFT can also misrank two forms, as r²SCAN puts rutile above anatase, and hcp Co above bcc.", "Without spin–orbit coupling, a narrow gap in r²SCAN+rVV10 of a compound of Sb, Te, Hg or Tl can be too wide as well as too narrow."], "caution": "Some of these results are doubtful; see the notes after them.", "structure": {"cell": {"a": 4.172, "c": 10.81}, "sites": [["Ge", "3a", 0, 0, 0], ["Te", "3a", 0, 0, 0.4677]], "relaxed_in": "r²SCAN+rVV10", "starting_structure": "a calculated one from the Materials Project"}, "values": {"host_band_gap_eV": 0.73, "stable_charges": [2, 1, 0], "further_charges_may_be_stable": true, "transition_levels": [{"charges": "+2/+1", "above_valence_band_eV": 0.72, "below_conduction_band_eV": 0.0, "kind": "shallow donor"}, {"charges": "+1/0", "above_valence_band_eV": 0.72, "below_conduction_band_eV": 0.0, "kind": "shallow donor"}], "formation_energy_with_fermi_level_at_valence_band_top_eV": {"+2": 1.76, "+1": 2.48, "0": 3.21}, "formation_energy_with_fermi_level_in_mid_gap_eV": 2.48, "growth_for_these_energies": {"favours_the_defect": "most", "chemical_potentials_from_elements_at_0_K_eV": {"Mg": -1.97}, "in_equilibrium_with": ["elemental Ge", "solid MgTe from the Materials Project"]}}, "ground_state": {"method": "r²SCAN+rVV10", "program": "our DFT code", "energy_above_hull_meV_per_atom": 24, "magnetic_order": "none"}, "notes_on_the_results": {"notes": ["Aligned by the mean electrostatic potential, HSE06's valence-band top lies 0.09 eV below r²SCAN+rVV10's, and its conduction-band bottom 0.12 eV above r²SCAN+rVV10's, whose gap is 0.52 eV with the supercell's settings. These values leave out spin–orbit coupling, which narrows the ground state's gap by 0.08 eV. Unless it is said below, a deep level stays put while those edges move, so its depth changes by that edge's shift.", "With r²SCAN+rVV10, VASP also relaxed the states that are stable or nearly so in a larger supercell, of 100 atoms whose images lie 14.0 Å apart, and corrected them likewise. That changed their energies by −0.02 eV at +2, +0.15 eV at +1 and +0.08 eV at 0. The results include those changes, while the structures and any other state's energy are the first cell's. Counting from the valence-band top, the first cell alone gave (+2/+1) at 0.62 eV; (+1/0) not settled.", "The level (+2/+1) is shallow: no deeper state of its electron was found by a search that began in PBEsol, and a hydrogen-like model with a calculated band mass of 0.19 free-electron masses binds it by under 0.01 eV. The level (+1/0) is shallow: no deeper state of its electron was found by a search that began in PBEsol, and a hydrogen-like model with a calculated band mass of 0.19 free-electron masses binds it by under 0.01 eV.", "At a charge of +2, it has 4 Te at 2.78 to 2.80 Å and 4 Ge at 2.87 to 3.00 Å.", "At a charge of 0 it or the atoms near it can rearrange, but the best such structure that was found misses being stable by 0.24 eV where it comes nearest: it has 4 Te at 2.77 to 2.81 Å and 4 Ge at 2.84 to 3.11 Å.", "From its element at 0 K, whatever else that would form, it costs 1.97 eV less.", "No run was made at a negative charge, since the search stops where PBEsol shows no level of the defect's own for more electrons, so such a state isn't ruled out.", "The functionals r²SCAN+rVV10, HSE06 and DD-RSH-CAM agree that this defect can turn positive (a donor level), and that it is stable at a charge of +2, +1 and 0. A level counts here however deep it is, and needn't dope the crystal. Further charges may be stable in each. Of the levels that can be compared, (+2/+1) differs most: r²SCAN+rVV10, HSE06 and DD-RSH-CAM make it shallow by the same hydrogen-like model, and differ by 1% of the gap. These results aren't independent: each hybrid starts from r²SCAN+rVV10's structures and spins and tries no other charge, and r²SCAN+rVV10 takes HSE06's band edges.", "Across a series of dopants between the atoms in this crystal, r²SCAN+rVV10 and HSE06 agree on the trend of the levels that both give as values. Among 9 dopants, 19 pairs of those levels have the same charges and lie at least 5% of the gap apart in some functional, and both put 19 of these pairs in the same order. That leaves out any level that one of them doesn't settle, on which they may agree less. On whether a dopant can turn positive, negative, both or neither anywhere in the gap, they agree for 14 of the 17 whose stable charges both give. DD-RSH-CAM has too few of those levels to be compared.", "The remaining notes are on the crystal's structure and ground state.", "The crystal lies 24 meV per atom above another structure of this formula, one from Alexandria in space group R-3m, whose strongest bonds, judged by their lengths, form layers."]}, "run_times": {"this_property": ["Our DFT code, r²SCAN single point, 2 runs (2 atoms): 4 s (9×9×9 k-mesh) and 7 s (196 k-points) on 4 vCPUs (Intel Xeon).", "Our DFT code, r²SCAN single point with band energies, 4 runs (2 atoms): from 4 s (432 k-points, bands at 45 k-points) to 12 s (432 k-points, bands at 249 k-points) on 4 vCPUs, summing to 24 s.", "Our DFT code, HSE06 single point with band energies (2 atoms, 7×7×7 k-mesh, bands at 8 k-points): 24 s on 16 vCPUs (AMD EPYC).", "Our DFT code, r²SCAN DFPT Γ-point phonons, permittivity and Born charges with their ground state (2 atoms, 9×9×9 k-mesh, 18×18×18 k-mesh for the density and further k-points of its own for the field's response): 2.0 min on 4 vCPUs (AMD EPYC).", "pydefect, finite-size charge corrections, 9 runs: 2 to 3 s each on 4 vCPUs (AMD EPYC), summing to 23 s.", "Its runs, timed or not, include those on the perfect crystal, and any on an element, but not those behind its hull of competing phases."]}}